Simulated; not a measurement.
{"formula": "Ba3W2O9", "space_group": "R-3c", "property": "point defect", "of": {"defect": "interstitial W"}, "method": {"name": "r²SCAN supercell at one k-point, searched from several starting structures in PBEsol, corrected for its size, and set against HSE06's band edges", "program": "VASP 6.6.1, with our DFT code for the band edges and the permittivity, and pydefect 0.10.1 for the correction", "known_error": "This sort of defect wasn't checked systematically, but donors' levels deeper than 0.1 eV were 0.4 eV from measured ones on average, and anion vacancies' 0.6 eV; formation energies were 0.5 eV off for Schottky and Frenkel pairs, nearly all in halides, and a like calculation of neutral oxygen vacancies was 0.8 eV off."}, "notes": ["Charges from +6 to −4 were calculated, in a supercell of 56 atoms whose images lie 10.2 Å apart. There, at one mean-value k-point, away from Γ, VASP relaxed 26 defect structures with PBEsol, and then, with r²SCAN, the best at each charge that the defect held. A relaxation stops, often at its first step in the second functional, once it is predicted to gain under 4 meV more in the first or 8 meV in the second, and that gain is counted. One that runs out of steps may have up to 50 meV left. The size correction (after Kumagai and Oba) uses a static permittivity of 17.2 to 18.2 by axis.", "The band edges are HSE06's, by our DFT code, 5.0 eV apart. Aligned by the mean electrostatic potential, HSE06's valence-band top lies 0.76 eV below r²SCAN's, and its conduction-band bottom 0.43 eV above r²SCAN's, whose gap is 3.82 eV with the supercell's settings. These values leave out spin–orbit coupling, which narrows the ground state's gap by 0.05 eV. Unless it is said below, a deep level stays put while those edges move, so its depth changes by that edge's shift.", "Each charge's spin was chosen in PBEsol, at a k-point that splits degenerate levels, so a higher one may be the true one. Only its likeliest places were calculated, so a lower one may have been missed. Only the nearest neighbours are listed, so longer bonds may be left out.", "The remaining notes are on the crystal's structure and ground state.", "In a wide-gap oxide of Ti, V, Nb, Ta, Mo or W, the gap in r²SCAN is typically 0 to 15% below the measured edge of absorption, by our tests."], "caution": "Some of these results are doubtful; see the notes after them.", "structure": {"cell": {"a": 10.158, "c": 13.996}, "sites": [["Ba", "18e", 0.3291, 0, 0.25], ["W", "12c", 0, 0, 0.145], ["O", "18e", 0.8549, 0, 0.25], ["O", "36f", -0.0014, 0.1604, 0.0897]], "relaxed_in": "r²SCAN", "starting_structure": "a measured one from the Crystallography Open Database"}, "values": {"stable_charges": null, "transition_levels": null, "formation_energy_with_fermi_level_at_valence_band_top_eV": null, "formation_energy_with_fermi_level_in_mid_gap_eV": null}, "ground_state": {"method": "r²SCAN", "program": "our DFT code", "energy_above_hull_meV_per_atom": 0, "magnetic_order": "none"}, "notes_on_the_results": {"notes": ["The defect's levels aren't settled, since at a charge of +6 and +5 the whole cell rearranged. Started from the same rearrangement, the perfect supercell gains nothing that matters in PBEsol, so the rearrangement is the defect's own, and reaches too far for this cell.", "The study goes on without counting those runs of the defect, so none of the numbers below is settled. That leaves no calculated state at a charge of +6 and +5, though one there may be stable. It may lie far lower, so any formation energy below may be far too high, and any charge beyond those that were calculated is a guess. As the Fermi level rises through the gap, the defect's charge goes from +4 to +3, then −1, then −2, then −4. (+4/+3) lies 2.68 eV above the valence-band top and 2.33 eV below the conduction-band bottom. (+3/−1) lies 3.52 eV above the valence-band top and 1.49 eV below the conduction-band bottom. It takes more than one electron at once, but there the charge +2 lies 0.02 eV higher, +1 lies 0.01 eV higher and 0 lies 0.09 eV higher, so near that a negative U isn't shown. (−1/−2) lies 3.90 eV above the valence-band top and 1.11 eV below the conduction-band bottom. (−2/−4) lies 4.53 eV above the valence-band top and 0.48 eV below the conduction-band bottom. It takes more than one electron at once (negative U), and there the charge −3 lies 0.22 eV higher.", "At a charge of +4, it has 4 O at 1.82 to 1.99 Å, and 2 Ba atoms have moved 0.9 to 1.0 Å away from it. At a charge of +3, with one unpaired electron and 74% of the atoms' spin on one W, it has 4 O at 1.88 to 2.09 Å, and 2 Ba atoms have moved 0.8 to 1.0 Å away from it. At a charge of −1, with one unpaired electron and 70% of the atoms' spin on three W, it has 4 O at 1.78 to 2.15 Å, and 3 O atoms have moved 0.6 to 0.8 Å off their sites. At a charge of −2, it has 3 O at 1.78 to 1.96 Å, and one Ba atom has moved 0.8 Å away from it. At a charge of −4, it has 4 O at 1.83 to 2.14 Å and 1 W at 2.18 Å, and one W atom has moved 0.8 Å away from it.", "Formation energy, not settled: 4.38 eV with the Fermi level in mid-gap (−5.64 eV at the valence-band top and 4.05 eV at the conduction-band bottom), under the conditions of growth that favour the defect most, with a chemical potential, counted from the element at 0 K, of 0.00 eV for W, in equilibrium with elemental W. Under the conditions that favour it least, it costs 7.61 eV more. Where the energy is below zero, the defect would form until it had moved the Fermi level.", "At a charge of +3 the defect can capture a hole from the valence-band top, which frees 2.68 eV. Its luminescence isn't settled, since its levels aren't, so these numbers are only for information. The atoms then move, by 2.7 amu^½ Å in mass-weighted distance, and give 1.05 eV to phonons, so the emission peaks at 1.64 eV. Of that relaxation, 0.49 eV is the correction for the cell's size, mostly for the ions' polarisation beyond it. The motion and its forces are only those within the cell. By the forces that set off that motion, the phonons' mean energy is 77 meV, and so the Huang–Rhys factor is 14. That makes the band 0.67 eV wide at half its height in the cold, and 0.70 eV at 300 K. The two states' parabolas cross 0.64 eV up, which is the classical barrier to capture without light. Any error in HSE06's gap passes into these energies.", "At a charge of +6, +5 and −4 at least one starting structure didn't settle, or rearranged the whole cell, and is left out. Where W has a partly filled d or f shell, its levels are less sure, since r²SCAN misplaces such a shell.", "These further numbers aren't settled. States at a charge of +6 and +5 aren't counted, since the whole cell rearranged. If they are counted, then by r²SCAN's own states, at +6, +5, +4, +3, +2, +1, 0, −1, −2, −3 and −4, (+6/+4) lies 1.52 eV above the valence-band top, and the uncounted state at a charge of +5 misses being stable by 0.50 eV."]}, "run_times": {"this_property": ["Our DFT code, HSE06 single point with band energies (28 atoms, 3×3×3 k-mesh, bands at 2 k-points): 1.7 min on 16 vCPUs (AMD EPYC).", "Our DFT code, r²SCAN single point with band energies (28 atoms, 54 k-points, bands at 4 k-points): 16 s on 4 vCPUs (AMD EPYC).", "Our DFT code, r²SCAN DFPT Γ-point phonons, permittivity and Born charges with their ground state (28 atoms, 3×3×3 k-mesh, further k-points of its own for the field's response): 56 s on 16 vCPUs (AMD EPYC).", "pydefect, finite-size charge corrections, 35 runs: 2 to 3 s each on 4 vCPUs (AMD EPYC), summing to 77 s.", "Its runs, timed or not, include those on the perfect crystal, and any on an element, but not those behind its hull of competing phases."]}}